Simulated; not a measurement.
{"formula": "C6H14N2O10", "space_group": "P-1", "property": "relaxed structure and formation energy", "method": {"name": "r²SCAN+rVV10", "program": "dft", "known_error": "On molecular and organic crystals with hydrogen in our tests, none with a Hubbard U, it put 14 formation energies 0.1 eV per atom below their measured enthalpies, and made volumes 5% too small, on average. Its competing phases and elements may have used any of our builds. Put on one zero, their energies agreed within 0.13 meV per atom in nine of ten, but about one magnetic run in fifty ended in another state."}, "notes": ["The hull is built from a list of measured and predicted phases of these elements, in the same method. Most of those were relaxed by a learned potential and then loosely by DFT, which in a few left the potential's cell as it was.", "The formation energy leaves out zero-point energy, which matters with so much hydrogen.", "The cohesive energy is relative to free atoms, and not to free molecules.", "An organic compound can lie far above the hull and still keep, since its bonds change only over high barriers.", "The groups are judged by their atoms' distances, and leave out bonds to metals.", "A label such as C1 counts that element's sites, in the structure's order.", "The formation energy is relative to graphite, H₂ molecules, O₂ molecules and N₂ molecules.", "Our list of phases has no other structure of this formula, so none was compared.", "In a crystal of molecules, the gap in r²SCAN+rVV10 was typically 35 to 45% narrower than by G₀W₀ in our tests."], "structure": {"cell": {"a": 4.617, "b": 7.785, "c": 7.937, "alpha": 64.96, "beta": 86, "gamma": 86.76}, "sites": [["C", "2i", 0.0421, 0.3742, 0.1928], ["C", "2i", 0.0394, 0.4164, 0.8627], ["C", "2i", 0.0753, 0.7, 0.9366], ["H", "2i", 0.0661, 0.6321, 0.2281], ["H", "2i", 0.1611, 0.9692, 0.8476], ["H", "2i", 0.2771, 0.3536, 0.2023], ["H", "2i", 0.3118, 0.6862, 0.9335], ["H", "2i", 0.3435, 0.9928, 0.1602], ["H", "2i", 0.3929, 0.2826, 0.8254], ["H", "2i", 0.4842, 0.8761, 0.3457], ["O", "2i", 0.0136, 0.1085, 0.1157], ["O", "2i", 0.0486, 0.279, 0.5131], ["O", "2i", 0.3038, 0.8191, 0.5859], ["O", "2i", 0.3441, 0.3982, 0.8442], ["O", "2i", 0.4795, 0.083, 0.7879], ["N", "2i", 0.0792, 0.7325, 0.6108]], "relaxed_in": "r²SCAN+rVV10", "before_relaxation": {"source": "a measured one from the Crystallography Open Database", "space_group": "P-1", "cell": {"a": 4.731, "b": 7.884, "c": 8.059, "alpha": 65.18, "beta": 86.14, "gamma": 86}, "sites": [["C", "2i", 0.0375, 0.3773, 0.1897], ["C", "2i", 0.0379, 0.4145, 0.8666], ["C", "2i", 0.0768, 0.6966, 0.9373], ["H", "2i", 0.0494, 0.6282, 0.2181], ["H", "2i", 0.126, 0.95, 0.854], ["H", "2i", 0.2486, 0.3574, 0.1903], ["H", "2i", 0.2887, 0.684, 0.9334], ["H", "2i", 0.372, 0.976, 0.172], ["H", "2i", 0.379, 0.293, 0.833], ["H", "2i", 0.485, 0.891, 0.324], ["O", "2i", 0.0105, 0.1124, 0.1166], ["O", "2i", 0.0432, 0.2825, 0.507], ["O", "2i", 0.3056, 0.8072, 0.5937], ["O", "2i", 0.3376, 0.3923, 0.8528], ["O", "2i", 0.4785, 0.0816, 0.785], ["N", "2i", 0.0841, 0.7256, 0.6175]]}}, "values": {"formation_energy_eV_per_atom": -0.585, "energy_above_hull_meV_per_atom": 348, "cohesive_energy_eV_per_atom": 4.24, "band_gap_eV": 2.88, "gap_is_direct": false, "least_direct_gap_eV": 2.96, "density_g_per_cm3": 1.77, "volume_Å3_per_atom": 8.05, "magnetic_order": "none", "covalent_groups_of_non_metals_per_formula_unit": {"C6H10N2O8": 1, "H2O": 2}, "dimensions_of_bonding": 0, "is_polar": false, "nearest_neighbours_Å": {"H–O": 0.97, "C–H": 1.09, "O–N": 1.22}, "neighbours": {"C1": "1 H at 1.09 Å, 1 N at 1.51 Å and 2 C at 1.52 and 1.53 Å", "C2 and C3": "1 H at 1.09 to 1.10 Å, 1 O at 1.41 Å and 2 C at 1.52 to 1.53 Å", "H1, H3 and H4": "1 C at 1.09 to 1.10 Å", "H2, H5 and H6": "1 O at 0.98 to 0.99 Å, facing 1 O at 1.69 to 1.72 Å (O–H···O 169 to 179°)", "H7": "1 O at 0.97 Å, facing 1 O at 1.90 Å (O–H···O 164°)", "O1 and O4": "1 H at 0.98 to 0.99 Å and 1 C at 1.41 Å", "O2 and O3": "1 N at 1.22 to 1.23 Å", "O5": "2 H at 0.97 and 0.99 Å (103° apart)", "N": "2 O at 1.22 and 1.23 Å (124° apart) and 1 C at 1.51 Å"}, "lowest_mixture_of_other_formulas": [{"formula": "NH4HCO3", "space_group": "Pccn", "share_of_atoms": 0.625, "formation_energy_eV_per_atom": -0.965, "structure_is_from": "the Materials Project"}, {"formula": "H2O", "space_group": "R-3", "share_of_atoms": 0.188, "formation_energy_eV_per_atom": -1.067, "structure_is_from": "the Materials Project"}, {"formula": "CO2", "space_group": "Pa-3", "share_of_atoms": 0.094, "formation_energy_eV_per_atom": -1.384, "structure_is_from": "the Materials Project"}, {"formula": "C", "share_of_atoms": 0.094}], "energy_above_that_mixture_meV_per_atom": 348}, "measured": ["Measured at 93 K: a = 4.731 Å, b = 7.884 Å, c = 8.059 Å, α = 65.18°, β = 86.14° and γ = 86.00° (Gilardi and Evans, Acta Crystallographica E, 2003; COD 2202478). The relaxed volume is 5.2% smaller. In the measured cell, the relaxed fractional coordinates put every atom but H within 0.09 Å of its measured place, and every H within 0.23 Å. A measured place of H is often rough, above all where it was found with X-rays, which hardly see H and put it too near the atom that it is bonded to.", "Measured: volume 8.50 Å³/atom (93 K, diffraction)."], "notes_on_the_results": {"notes": ["DFT reaches this structure both by itself and after a learned potential has taken the relaxation's first steps. No distortion of lower symmetry was looked for, except any that an order of spins or orbitals brings, so the crystal may be unstable against one.", "Its volume ends 5% smaller than in the measured structure from which it began. The calculation leaves out thermal and zero-point expansion.", "The strongest bonds, judged by their lengths, form separate C₆H₁₀O₈N₂ and H₂O groups, and the shortest contact between those is H–O at 1.69 Å. Between atoms other than H it is O–O at 2.68 Å.", "The relaxed crystal is itself among the listed phases, and the Materials Project or the COD lists a sample in its space group.", "No moments survive from a start with parallel spins.", "The band gap is indirect, from the zone-boundary point k = (0, 0.5, 0) to the zone-boundary point k = (0.5, 0, 0). The least direct gap lies at the zone-boundary point k = (0.5, 0, 0). Here k is in the reciprocal axes of the conventional cell."]}, "run_times": {"relaxation_and_ground_state": ["The learned potential PET-MAD, first guess at the structure, which DFT may not use (32 atoms): 34 s on 4 vCPUs (AMD EPYC).", "r²SCAN+rVV10 single point, 2 runs (32 atoms, 36 k-points, spin-polarised): 9 s each on 16 vCPUs (Intel Xeon).", "r²SCAN+rVV10 relaxation, 4 runs (32 atoms): from 13 s (30 k-points, 7 steps) to 34 s (36 k-points, 13 steps) on 16 vCPUs (Intel Xeon), summing to 99 s.", "r²SCAN+rVV10 single point with band energies, 3 runs (32 atoms, 45 k-points): from 9 s (bands at 15 k-points) to 15 s (bands at 170 k-points) on 16 vCPUs (Intel Xeon), summing to 35 s.", "Together these used 43 vCPU-minutes."]}}